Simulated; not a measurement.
{"fragment": "SiH3SiH2", "formula": "Si2H5", "covered_by": "Si*, 21 in the cell, or 13.7 a nm²", "face": "NbSi₂(10-12)", "about": "Part of a network of reactions for the thermal atomic layer deposition of NbSi2 on itself. The slab was cut from the crystal at rev-vdW-DF2's lattice (a = 4.810, c = 6.607 Å), and is 7.6 Å thick, with its lowest 52% of atoms held and Si outermost. In rev-vdW-DF2 it had the lowest surface energy, by only 1 to 3%, of 24 endings of 6 low-index faces that aren't polar, each in its smallest cell, at chemical potentials midway between those of the film's equilibria with its two neighbouring solids. In rev-vdW-DF2's tests of this slab with Cl, CO and an adatom, a finer k-mesh than the energies' moved an energy of adsorption by up to 0.006 eV (0.5%), a wider cell (where the site was the same) by 0.01 eV (1.0%), and more held layers by 0.03 eV (2.5%), where the percentages are of those energies' mean size.", "method": "Plane-wave PAW DFT in our DFT code. rev-vdW-DF2 made the structures and vibrations, from starts that learned potentials proposed, and r²SCAN+rVV10, optB88-vdW and RPBE are single points on those structures. optB88-vdW is close kin to rev-vdW-DF2, so their agreement shows little. RPBE has no dispersion, so it binds large fragments too weakly, to the slab and to each other. A star marks what is adsorbed. Energies are electronic, with no zero-point energy unless they say so. PET-MAD ran with D3 dispersion. The slab is Nb27Si60, with its lowest 45 atoms held, in a cell of 1.53 nm² by 27.5 Å, with a dipole correction. Its k-mesh is 2×2 shifted for structures and 3×3 shifted for energies, which are extrapolated from a Gaussian smearing of 0.2 eV. Each energy had a search for lower electronic states. rev-vdW-DF2's also tested for a magnet, and the other methods have spin only where it found one. In a bond or a structure the slab's atoms are marked (s) and the layer's (l), and z is from the slab's highest atom under the layer alone. Atoms count as bonded within 1.22 times the sum of their covalent radii plus 0.1 Å, and hollows of different stacking aren't told apart. Wavenumbers are with the slab held still, so by the reduced mass the stretch of a bond to one of its atoms is too low, by up to about half where that atom is much the lighter. The layer is held still too, so the stretch of a heavy atom's bond to one of its light atoms can be several times too low. The layer serves as the surface. Its atoms stay near their places in the lowest arrangement found in which all touch the slab, and none of the slab's moves by over about 1.8 Å. Each energy is taken against that layer alone. Whatever the equation names is added to the whole layer. Whether such a layer would form, or last at a process's temperature, isn't tested here.", "the_layer_alone_in_rev-vdW-DF2": {"copies_by_their_bonds": {"Si to 1 Nb and 1 Si": 9, "Si to 1 Si": 4, "Si to 2 Nb and 2 Si": 2, "Si to 1 Nb and 3 Si": 2, "Si to 1 Nb and 2 Si": 2, "Si to 2 Nb and 1 Si": 1, "Si to 2 Si": 1}, "contacts_of_bonding_length_between_copies": {"Si–Si": 29}}, "known_errors": ["Against 9 binding energies of H, O and small molecules on Ru, Rh and Ir, derived from measurements, the mean absolute error was 0.33 eV (29% of the mean size) in rev-vdW-DF2, 0.49 (43%) in r²SCAN+rVV10, 0.33 (29%) in optB88-vdW and 0.29 (25%) in RPBE. In rev-vdW-DF2, all of them were too strong. RPBE's error is mostly that of NH₃ and two alkanes, which it binds too weakly or not at all. In rev-vdW-DF2, 7 differences between them of over 0.2 eV (0.61 on average) were 25% off, and 100% had the right sign. So rev-vdW-DF2 missed our pass mark (0.2 eV and 25%, with differences under 50% off and 85% right in sign). Trends between faces are barely tested. No measured case had a halogen, a precursor or a large ligand, or was on Mo or a compound.", "That check is of clean faces. Among spectators only two values were checked, water's binding among O on Ru and CO's barrier to burning among O on Rh (with 0.44 of a layer, against the measured 0.5), and the mean absolute error was 0.18 eV (20% of the mean size) in rev-vdW-DF2, 0.33 (37%) in r²SCAN+rVV10, 0.18 (21%) in optB88-vdW and 0.27 (30%) in RPBE. These are too few for a pass.", "A lower arrangement may exist. A fragment that is no step's reactant has seldom had such a start.", "Of 161 random states and tops on covered faces, a search twice as long from another seed found one lower by over 0.1 eV for 29 (18%), by 1.12 eV at most, and only a higher one for 25. It found one for 1 of the 2 that had none.", "In 14 random cases with no spin in the narrower cells, VASP's r²SCAN+rVV10 gave the saddles' heights over their two ends within 0.008 eV of this program's on average (1.0% of their mean size), and 0.04 eV at worst."], "search": "The learned potential PET-MAD relaxed 40 starts, and then 16 changes to the lowest. Another learned potential relaxed the lowest again, with more starts. DFT relaxed 5 of the proposed structures.", "reaction": "2 SiH4(g) → SiH3SiH2* + 1.5 H2(g)", "its_energy_eV": {"covered": {"rev-vdW-DF2": -0.81, "r²SCAN+rVV10": -0.86, "optB88-vdW": -0.89, "RPBE": -0.2, "range": "0.69 eV, 100% of their mean size (0.08 eV without RPBE)", "signs": "agree"}, "clean": {"rev-vdW-DF2": -1.43, "r²SCAN+rVV10": -1.53, "optB88-vdW": -1.04, "RPBE": -0.49}}, "rise_from_the_clean_face_eV": {"rev-vdW-DF2": 0.62, "r²SCAN+rVV10": 0.67, "optB88-vdW": 0.14, "RPBE": 0.29, "range": "0.53 eV, 123% of their mean size (0.53 eV without RPBE)", "signs": "agree"}, "in_rev-vdW-DF2": {"bonded": "Si to 1 Si", "bonded_on_the_clean_face": "Si to 1 Nb and 2 Si; H to 1 Nb (×3); Si to 2 Nb and 2 Si", "bonds_to_the_slab_Å": {"Si1–Si(l)": [2.35]}, "own_bonds_Å": {"Si1–H2": 1.5, "Si1–H3": 1.5, "Si1–Si4": 2.35, "Si4–H5": 1.5, "Si4–H6": 1.5, "Si4–H7": 1.49}, "bader_charge_e": 0.07, "bader_charges_e": {"Si1": 1.31, "H2": -0.64, "H3": -0.63, "Si4": 1.97, "H5": -0.65, "H6": -0.65, "H7": -0.64}, "work_function_eV": {"the_layer_alone": 4.68, "with_it": 4.51}, "wavenumbers_cm-1": "41 48 67 95 120 270 327 413 474 481 640 650 834 883 907 909 2111 2128 2130 2145 2153", "structure_Å": "Si1 0.00 0.00 4.38; H2 1.28 0.77 4.29; H3 -0.80 0.53 5.53; Si4 0.44 -2.30 4.61; H5 1.35 -2.74 3.50; H6 -0.84 -3.07 4.50; H7 1.09 -2.60 5.92; Si(l) -1.20 0.26 2.37"}, "doubts": ["Some of these results are doubtful; see the notes after them."], "notes_on_the_results": {"doubts": ["In rev-vdW-DF2 1 of 6 starts of SiH3SiH2* on the clean face didn't stay as they were. The lowest of those became SiH2SiH2* + H*, 0.20 eV above the given state, which may be short-lived."]}, "run_times": ["a search for a fragment's layers with the learned potential PET-MAD (120 atoms): 4,608 s on 16 vCPUs (AMD EPYC).", "anneals by molecular dynamics, and relaxations with a learned potential, and not DFT (108 atoms): 109 s on one shared H100.", "relaxations with a learned potential, and not DFT, 2 runs (108 to 115 atoms): 1 to 6 s each on one shared H100.", "rev-vdW-DF2 relaxation of a slab in our DFT code, 10 runs (108 to 115 atoms): 69 to 785 s each on 16 vCPUs (AMD EPYC, Intel Xeon).", "rev-vdW-DF2 single point on a slab in our DFT code, with a search for lower electronic states, 4 runs (108 to 115 atoms): 25 to 276 s each on 16 vCPUs (AMD EPYC).", "a search for a fragment's poses with the learned potential PET-MAD (115 atoms): 264 s on 16 vCPUs (Intel Xeon).", "r²SCAN+rVV10 single point on a slab in our DFT code, with a search for lower electronic states, 2 runs (108 to 115 atoms): 175 to 526 s each on 16 vCPUs (AMD EPYC, Intel Xeon).", "optB88-vdW single point on a slab in our DFT code, with a search for lower electronic states, 2 runs (108 to 115 atoms): 59 to 140 s each on 16 vCPUs (AMD EPYC, Intel Xeon).", "RPBE single point on a slab in our DFT code, with a search for lower electronic states, 2 runs (108 to 115 atoms): 57 to 109 s each on 16 vCPUs (AMD EPYC, Intel Xeon).", "rev-vdW-DF2 force constants of an adsorbate by finite differences in our DFT code, 2 runs (115 atoms): 295 to 366 s each on 16 vCPUs (AMD EPYC)."]}